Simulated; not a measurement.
{"formula": "KTlZrS3", "space_group": "P2_1/m", "property": "orbital make-up of the electronic states", "method": {"name": "r²SCAN+rVV10, with Löwdin's projections of the states", "program": "our DFT code", "known_error": "In our tests on 61 crystals, our DFT code and VASP agreed within 0.05 eV on a centre and 1 point on a share nine times in ten, but another choice of orbitals often changes a share by 10 to 60% of itself, and typically moves a centre by 0.1 eV, or by 0.3 for an early metal's d and 0.7 for a metal's p."}, "notes": ["Our DFT code projects the states on free atoms' orbitals, made orthogonal by Löwdin's method, and our own script averages over energy, so counts and shares are approximate.", "A shell's centre is the mean energy of the middle 80% of its filled states, over all its element's atoms, and its marks are the means around their 10% and 90% points. Its count includes its share of the bonds, so a formally empty shell has one too.", "Energies are from the valence-band top, and states are counted down to −17 eV. A shell may have gaps between its marks, so its centre is a mean and needn't be a level. Weight in a distant band can pull a mark far out, and the centre too.", "The shares of the highest filled and the lowest empty state are means over any states that are degenerate with them. Those within 0.3 eV can differ, since a flatter band nearby can outweigh that state.", "The rest of the states lies in shells that aren't named, such as most elements' outer s, or in no orbital, as between the atoms. Most metals' empty p shells aren't projected on, so their neighbours' counts and shares take in part of that weight.", "These states are calculated without spin–orbit coupling, which would split Tl 6p.", "The remaining notes are on the crystal's structure and ground state.", "The gap in r²SCAN+rVV10 is typically 20 to 30% too narrow, by our tests."], "structure": {"cell": {"a": 7.824, "b": 3.808, "c": 10.148, "beta": 96.46}, "sites": [["K", "2e", 0.2452, 0.25, 0.4729], ["Tl", "2e", 0.9502, 0.25, 0.8497], ["Zr", "2e", 0.5887, 0.25, 0.1703], ["S", "2e", 0.3161, 0.25, 0.9819], ["S", "2e", 0.5515, 0.25, 0.7073], ["S", "2e", 0.8679, 0.25, 0.3083]], "relaxed_in": "r²SCAN+rVV10", "starting_structure": "a calculated one, made by putting other elements into a structure from the Materials Project or the Crystallography Open Database and relaxing it with the learned potential PET-OMat"}, "values": {"filled_shells": {"K 3p": {"electrons_per_atom": 6.0, "centre_eV": -13.54, "lower_mark_eV": -13.7, "upper_mark_eV": -13.1}, "Tl 6s": {"electrons_per_atom": 1.8, "centre_eV": -4.29, "lower_mark_eV": -6.4, "upper_mark_eV": -0.7}, "Tl 6p": {"electrons_per_atom": 1.0, "centre_eV": null, "lower_mark_eV": null, "upper_mark_eV": -1.3}, "Zr 4d": {"electrons_per_atom": 2.6, "centre_eV": null, "lower_mark_eV": null, "upper_mark_eV": -1.4}, "S 3p": {"electrons_per_atom": 4.8, "centre_eV": -2.35, "lower_mark_eV": -4.1, "upper_mark_eV": -0.9}}, "shares_within_0.3_eV_of_the_valence_band_top_percent": {"S 3p": 74, "Tl 6s": 15, "Zr 4d": 6, "Tl 6p": 3, "the rest": 3}, "shares_within_0.3_eV_of_the_conduction_band_bottom_percent": {"Zr 4d": 75, "S 3p": 13, "Tl 6p": 1, "the rest": 10}, "shares_of_the_highest_filled_state_percent": {"S 3p": 72, "Tl 6s": 14, "Zr 4d": 8, "Tl 6p": 3, "the rest": 2}, "shares_of_the_lowest_empty_state_percent": {"Zr 4d": 77, "S 3p": 11, "Tl 6p": 1, "the rest": 11}}, "ground_state": {"method": "r²SCAN+rVV10", "program": "our DFT code", "energy_above_hull_meV_per_atom": 0, "magnetic_order": "none"}, "notes_on_the_results": {"notes": ["Part of Tl 6p lies far down, among the s bands, which pull its lower mark down to −12.4 eV, and can pull its centre too, which comes out at −4.78 eV, so neither is given as a value.", "Part of Zr 4d lies far down, among the s bands, which pull its lower mark down to −10.1 eV, and can pull its centre too, which comes out at −3.42 eV, so neither is given as a value.", "The highest energy at which K 3p holds most of the states is −13.40 eV, and the next band begins 0.10 eV above that."]}, "run_times": {"this_property": ["Our DFT code, r²SCAN+rVV10 single point with density of states (12 atoms, 84 k-points, 630-point k-mesh for the density of states): 32 s on 16 vCPUs (Intel Xeon)."]}}